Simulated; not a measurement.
{"formula": "Y3Au3Sb4", "space_group": "I-43d", "property": "self-trapping of a carrier as a small polaron", "of": {"carrier": "hole"}, "method": {"name": "r²SCAN supercell at one k-point, searched from several distortions in PBEsol, with the carrier's self-interaction avoided by taking its energy from an orbital of the distorted, neutral cell and its forces from a run with a twentieth of it", "program": "VASP 6.6.1, with our DFT code for the permittivities", "known_error": "In 34 cases in oxides and halides, of which only three were free holes, it agreed with measurement on whether a carrier traps itself."}, "notes": ["A starting distortion around a single atom was calculated for Sb, Y and Au.", "The values leave out spin–orbit coupling."], "caution": "The crystal's structure or ground state is in some doubt; see the notes after the results.", "values": {"trapping_energy_eV": 0.0}, "structure": {"cell": {"a": 9.908}, "sites": [["Y", "12a", 0.375, 0, 0.25], ["Au", "12b", 0.875, 0, 0.25], ["Sb", "16c", 0.0867, 0.0867, 0.0867]], "relaxed_in": "r²SCAN", "starting_structure": "a measured one from the Crystallography Open Database"}, "ground_state": {"method": "r²SCAN", "program": "our DFT code", "energy_above_hull_meV_per_atom": 0, "magnetic_order": "none"}, "notes_on_the_results": {"notes": ["The supercell has 60 atoms, and its images lie 9.9 Å apart. In that cell, at one mean-value k-point, away from Γ, VASP relaxed three starting distortions with PBEsol, in which none bound the hole, and then the likeliest of them with r²SCAN. In r²SCAN, at that k-point, the undistorted cell's highest filled orbital is 40% on Sb, 36% on Y and 23% on Au, counting only what lies within spheres about the atoms.", "No self-trapped hole was found. From the likeliest starting structure it spread too far to count as localised in both functionals, even when the forces that it exerts on the atoms were artificially increased. So the trapping energy is given as 0. A large polaron, wider than the cell, isn't ruled out.", "The remaining notes are on the crystal's structure and ground state.", "Without spin–orbit coupling, a narrow gap in r²SCAN of a compound of Sb, Te, Hg or Tl can be too wide as well as too narrow."]}, "run_times": {"this_property": ["Our DFT code, r²SCAN single point (20 atoms, 3×3×3 k-mesh): 10 s on 4 vCPUs (AMD EPYC).", "Our DFT code, r²SCAN DFPT Γ-point phonons, permittivity and Born charges with their ground state (20 atoms, 4×4×4 k-mesh, further k-points of its own for the field's response): 4.9 min on 16 vCPUs (AMD EPYC)."]}}